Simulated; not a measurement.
{"formula": "NaGaNpO5", "space_group": "C2/c", "property": "magnetic ground state among collinear orders", "method": {"name": "r²SCAN+U (U = 1 eV on Np)", "program": "dft", "known_error": "Our tests don't give its error for the magnetic order of a compound of Np or Pu, and it can choose the wrong order, or give one to a crystal that really has none."}, "notes": ["The moments are spins alone, and a site's is that within a sphere whose radius is about 0.4 of its atom's shortest bond.", "A label such as O2 counts that element's sites, in the structure's order.", "The values with spin–orbit coupling rest on a further run, with no atom moved and the spins started along c. All the others leave it out. A small change in an actinide's spin doesn't show that the coupling matters little.", "The moments on neptunium are the spins alone, without the orbital moment, which opposes the spin and is usually as large or larger. The real moments on neptunium, and their order, may be quite different, or they may vanish.", "With spin–orbit coupling a gap in r²SCAN+U is usually too narrow, so it needn't be nearer the real one than the gap without."], "caution": "Some of these results are doubtful; see the notes after them.", "values": {"magnetic_order": "antiferromagnetic", "kind_of_order_is_decided_in_this_method": true, "net_moment_μB_per_formula_unit": 0.0, "site_moments_μB": {"Np": [1.05, -1.05], "O2": [0.04, -0.04], "O3": [0.04, -0.04]}, "with_spin_orbit": {"sizes_of_spin_moments_μB": {"Np": 0.97}}, "without_it_on_the_same_k_points": {"sizes_of_spin_moments_μB": {"Np": 1.05}}, "list_of_orders": [{"order": "the ground state's order (spins opposed in all of the Np–Np pairs at 3.91 Å and all at 5.80 Å)", "energy_meV_per_magnetic_atom": -6.0}, {"order": "spins opposed in all of the Np–Np pairs at 3.91 Å and none at 5.80 Å", "energy_meV_per_magnetic_atom": -5.6}, {"order": "spins opposed in all of the Np–Np pairs at 3.91 Å and half at 5.80 Å", "energy_meV_per_magnetic_atom": -5.5}, {"order": "spins opposed in half of the Np–Np pairs at 3.91 Å and all at 5.80 Å", "energy_meV_per_magnetic_atom": -3.0}, {"order": "parallel spins", "energy_meV_per_magnetic_atom": 0}]}, "structure": {"cell": {"a": 6.933, "b": 9.292, "c": 7.825, "beta": 114.96}, "sites": [["Na", "4e", 0, 0.3348, 0.25], ["Ga", "4e", 0, 0.689, 0.25], ["Np", "4a", 0, 0, 0], ["O", "4e", 0, 0.0808, 0.25], ["O", "8f", 0.1125, 0.1969, 0.6232], ["O", "8f", 0.1936, 0.436, 0.9169]], "relaxed_in": "r²SCAN+U (U = 1 eV on Np)", "starting_structure": "a calculated one from the Alexandria database"}, "ground_state": {"method": "r²SCAN+U", "program": "dft", "energy_above_hull_meV_per_atom": 73}, "notes_on_the_results": {"notes": ["By their coarse meshes of k-points, the list's energies can be several meV off.", "Spins are opposed in all of the Np–Np pairs at 3.91 Å. The spins form alternating (1 0 −1) layers, 3.1 Å apart.", "This is the lowest state found from nine collinear starts. The list's distances and energies, per Np, are from rougher runs with fewer k-points, on the structure relaxed from parallel spins. With the full k-points, and relaxed only where that promised a gain, this state lies 6.1 meV per Np below parallel spins. Relaxing this order promised next to no gain, so its structure is the one to which the parallel start relaxed. The list leaves out further states, from −2.6 up.", "The electrons with a U may settle in several states, and this is the lowest that a search found in this cell.", "The ground state's band edges weren't searched for again with spin–orbit coupling, so its gap with that may be too wide."]}}